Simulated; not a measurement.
{"formula": "Tm2NiSn6", "space_group": "Cmmm", "property": "phonon-limited electrical resistivity", "method": {"name": "Harmonic phonons and their coupling to the electrons by linear response in r²SCAN, without spin–orbit coupling, and then the Boltzmann equation, whose result our own script scales to the converged plasma energy", "program": "our DFT code", "known_error": "In our tests it gave 0.35 to 1.6 times the measured resistivities of 37 compounds, and typically 0.85 times, but no crystal in those tests has 4f moments."}, "notes": ["The mesh of phonons stands for a supercell 13 Å wide. The electrons' smearing of 0.4 eV, with which the phonons were calculated, can hide a weak charge-density wave. For the sums over the Fermi surface, the phonons and their coupling were interpolated onto a much denser mesh.", "The resistivity that is given without an axis is the inverse of the conductivity's mean over directions, the mean free path is a mean too, and the plasma energy a root mean square.", "The 4f moments of Tm, which would scatter the carriers too, are left out.", "In our tests on 20 superconductors, λ in r²SCAN was typically 1.5 times the value inferred from experiment.", "The remaining notes are on the crystal's structure and ground state.", "Tm is calculated as trivalent, with its 4f electrons held in the core, so their moment and levels are left out. Its PAW file is pslibrary's, regenerated with an added f projector that was set by agreement with VASP.", "The ground state's values with spin–orbit coupling are our DFT code's without it, plus the changes that VASP finds in r²SCAN, since our DFT code can't add it with our PAW files that hold 4f electrons in the core."], "caution": "Some of these results are doubtful; see the notes after them.", "structure": {"cell": {"a": 4.307, "b": 22.588, "c": 4.363}, "sites": [["Tm", "4i", 0, 0.1765, 0], ["Ni", "2c", 0.5, 0, 0.5], ["Sn", "4i", 0, 0.4309, 0], ["Sn", "4j", 0, 0.0699, 0.5], ["Sn", "4j", 0, 0.2942, 0.5]], "relaxed_in": "r²SCAN", "starting_structure": "a calculated one from the Materials Project"}, "values": {"resistivity_300K_microohm_cm": 17, "resistivity_by_axis_300K_microohm_cm": {"a": 12, "b": 46, "c": 15}, "resistivity_rise_300K_percent_per_K": 0.35, "resistivity_77K_microohm_cm": 3.2, "resistivity_of_8nm_wire_along_best_of_three_axes_300K_microohm_cm": 26, "current_weighted_mean_free_path_300K_nm": 12, "drude_lifetime_300K_fs": 13, "electronic_thermal_conductivity_by_wiedemann_franz_300K_W_per_m_K": 43, "plasma_energy_eV": 4.7, "plasma_energy_by_axis_eV": {"a": 5.7, "b": 2.8, "c": 5.0}, "root_mean_square_fermi_speed_1e6_m_per_s": 0.81, "states_of_both_spins_at_fermi_level_per_eV_per_atom": 0.3, "electron_phonon_coupling_lambda": 0.31, "transport_electron_phonon_coupling": 0.32, "phonon_energy_below_which_half_of_the_transport_coupling_lies_meV": 13, "phonon_energy_below_which_half_of_the_resistivity_at_77K_lies_meV": 11}, "ground_state": {"method": "r²SCAN", "program": "our DFT code", "energy_above_hull_meV_per_atom": 0, "magnetic_order_without_4f_moments": "none"}, "notes_on_the_results": {"notes": ["In μΩ cm, the resistivity is 1207 times the transport coupling, λ_tr, over the square of the plasma energy in eV, times 0.98 for how fully 300 K excites the phonons, and times 0.99 for the rest: the current favours the states that scatter least, and the bands change within kT of the Fermi level. The rise with temperature and the value at 77 K are by Ziman's formula, which at 77 K lay 10 to 80% above the full Boltzmann equation in our tests.", "The wire is a square one along a, the best of three directions at right angles, whose walls scatter every electron diffusely. Wires in other directions may differ: in our two tests on cubic metals, they gave up to 7% more in NiAl, and about twice as much in ReO₃.", "The mean free path isn't scaled to the converged plasma energy, and its convergence with the mesh for the Fermi surface wasn't checked. With an eighth of the points on the mesh for the Fermi surface, the resistivity comes out 2% lower, and changes by up to 2% along single directions, and the wire's differs by 1%. The full mesh's density of states is within 3% of the converged one. The phonons' own mesh wasn't refined. The phonons were calculated directly at none of the wavevectors that would double the primitive cell, so an instability there could be missed."]}, "run_times": {"this_property": ["Our DFT code, r²SCAN single point, 2 runs (9 atoms): 18 s (60 k-points) and 27 s (480 k-points) on 4 vCPUs (Intel Xeon).", "Our DFT code, r²SCAN relaxation (9 atoms, 243 k-points, 2 steps): 14 s on 16 vCPUs (Intel Xeon).", "Our DFT code, r²SCAN DFPT electron–phonon coupling with its ground state, Boltzmann resistivity and Eliashberg equations (9 atoms, 243 k-points, 9-point q-mesh, 4,608-point fine k- and q-mesh): 82 min on 60 vCPUs (Intel Xeon).", "Together these used 82 vCPU-hours."]}}